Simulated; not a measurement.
{"formula": "Cs2CaMgAs2", "space_group": "P-4m2", "property": "spin–orbit splittings at the band edges", "method": {"name": "r²SCAN with spin–orbit coupling", "program": "dft", "known_error": "In our tests on 11 semiconductors with no atom heavier than tellurium, r²SCAN's split-off energies were typically 5% under the measured ones (in Carrier and Wei, arXiv:cond-mat/0403409), while its gaps are usually too narrow, and its spin splittings have had only one test against measurement (Sakano et al., arXiv:1205.3005)."}, "notes": ["The bands, and so the gap, were made self-consistent with spin–orbit coupling, with no atom moved.", "The remaining notes are on the crystal's structure and ground state.", "The gap in r²SCAN+rVV10 is typically 20 to 30% too narrow, by our tests."], "values": {"r²SCAN_gap_without_the_coupling_eV": 1.73, "r²SCAN_gap_with_the_coupling_eV": 1.66, "valence_top_at": "Z", "conduction_bottom_at": "Γ", "valence_spin_splitting_meV": 0, "valence_spin_splitting_coefficient_α_eV_Å": "under 0.05", "conduction_spin_splitting_meV": 0, "conduction_spin_splitting_coefficient_α_eV_Å": 0.05}, "structure": {"cell": {"a": 4.871, "c": 8.375}, "sites": [["Cs", "2g", 0, 0.5, 0.3673], ["Ca", "1a", 0, 0, 0], ["Mg", "1b", 0.5, 0.5, 0], ["As", "2g", 0, 0.5, 0.822]], "relaxed_in": "r²SCAN+rVV10", "starting_structure": "a calculated one from the Open Quantum Materials Database"}, "ground_state": {"method": "r²SCAN+rVV10", "program": "dft", "energy_above_hull_meV_per_atom": 15, "magnetic_order": "none"}, "notes_on_the_results": {"notes": ["Without the coupling, neither edge is a threefold level that lies clear of the other bands, so no split-off energy is given.", "Spins at the valence edge: the band's two branches lie within 1 meV of each other. Near Z they have no splitting that is linear in k, or one with a coefficient under 0.05 eV Å. The fit gives about 0.027, which is too small to be resolved here.", "Spins at the conduction edge: the band's two branches lie within 1 meV of each other. Near Γ they part by 2αk, with a linear coefficient α of 0.05 eV Å across [0 0 1] and next to nothing along it. The spins turn the opposite way to k as k goes round the point, in Dresselhaus's pattern. Their component along any one axis makes up at most 50% of their squared length, with each direction of k weighted by its splitting squared. Rashba's pattern makes up 0% of the spins' squared length, with the same weights."]}, "run_times": {"this_property": ["r²SCAN single point, 2 runs (6 atoms): 8 s (75 k-points) and 14 s (192 k-points) on 4 vCPUs (Intel Xeon).", "r²SCAN single point with band energies, 3 runs (6 atoms, 75 k-points): from 10 s (bands at 13 k-points) to 16 s (bands at 59 k-points) on 4 vCPUs (Intel Xeon), summing to 38 s.", "r²SCAN+SOC single point with band energies (6 atoms, 75 k-points, with a search for the band edges over many further k-points): 21 s on 16 vCPUs (Intel Xeon).", "Together these used 9.6 vCPU-minutes."]}}